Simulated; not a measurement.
{"formula": "Ag2Ga2Te3Se", "space_group": "C2", "property": "self-trapping of a carrier as a small polaron", "of": {"carrier": "electron"}, "method": {"name": "r²SCAN+rVV10 supercell at one k-point, searched from several distortions in PBEsol, with the carrier's self-interaction avoided by taking its energy from an orbital of the distorted, neutral cell and its forces from a run with a twentieth of it, and corrected for the cell's size", "program": "VASP 6.6.1, with our DFT code for the permittivities, and pydefect 0.10.1 for the correction", "known_error": "In 34 cases in oxides and halides, of which only three were free holes, it agreed with measurement on whether a carrier traps itself."}, "notes": ["A starting distortion around a single atom was calculated for Ga, and for no other element.", "Only a few of the crystal's bonds and sites were distorted, so a trap elsewhere isn't ruled out.", "The values leave out spin–orbit coupling.", "The remaining notes are on the crystal's structure and ground state.", "r²SCAN+rVV10 puts Cu's and Ag's filled d levels too high, so such a compound's gap is typically 0.6 to 1.1 eV too narrow, and can close.", "With spin–orbit coupling a gap in r²SCAN+rVV10 is usually too narrow, so it needn't be nearer the real one than the gap without."], "values": {"trapping_energy_eV": 0.0}, "structure": {"cell": {"a": 13.197, "b": 6.291, "c": 6.198, "beta": 117.02}, "sites": [["Ag", "4c", 0.1179, 0, 0.857], ["Ga", "4c", 0.1218, 0.4778, 0.3822], ["Te", "2a", 0, 0.7118, 0], ["Te", "4c", 0.2499, 0.7345, 0.7341], ["Se", "2b", 0, 0.2663, 0.5]], "relaxed_in": "r²SCAN+rVV10", "starting_structure": "a calculated one from the Open Quantum Materials Database"}, "ground_state": {"method": "r²SCAN+rVV10", "program": "our DFT code", "energy_above_hull_meV_per_atom": 9, "magnetic_order": "none"}, "notes_on_the_results": {"notes": ["The supercell has 48 atoms, and its images lie 11.6 Å apart. In that cell, at one mean-value k-point, away from Γ, VASP relaxed two starting distortions with PBEsol, in which none bound the electron, and then the likeliest of them with r²SCAN+rVV10. In r²SCAN+rVV10, at that k-point, the undistorted cell's lowest empty orbital is 38% on Te, 32% on Ga, 16% on Se and 14% on Ag, counting only what lies within spheres about the atoms, which would miss much of it if it is s-like.", "No self-trapped electron was found. Held on and around one Ga (one with 1 Se and 3 Te neighbours), it costs 0.87 eV more than a free electron at the conduction-band bottom, and is on the verge of spreading out. So the trapping energy is given as 0. A large polaron, wider than the cell, isn't ruled out."]}, "run_times": {"this_property": ["Our DFT code, r²SCAN single point, 2 runs (8 atoms): 12 s (48 k-points) and 27 s (180 k-points) on 4 vCPUs (AMD EPYC).", "Our DFT code, r²SCAN single point with band energies (8 atoms, 120 k-points, bands at 157 k-points): 16 s on 16 vCPUs (AMD EPYC).", "Our DFT code, r²SCAN single point with band energies (8 atoms, 120 k-points, bands at 5 k-points): 22 s on 4 vCPUs (AMD EPYC).", "Our DFT code, r²SCAN DFPT Γ-point phonons, permittivity and Born charges with their ground state (8 atoms, 180 k-points, further k-points of its own for the field's response): 4.6 min on 16 vCPUs (AMD EPYC).", "pydefect, finite-size charge corrections, 2 runs: 3 s each on 4 vCPUs (AMD EPYC)."]}}